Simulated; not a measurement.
{"formula": "CuGaS2", "space_group": "I-42d", "property": "the elastic constants, and the bulk, shear and Young's moduli", "method": {"name": "small strains, starting from the crystal as relaxed in r²SCAN", "program": "our DFT code", "run_in": "r²SCAN", "as_run": ["Our DFT code strained the relaxed crystal, in r²SCAN."], "in_general": "The cell is strained slightly along each independent direction, its atoms are relaxed, and the elastic constants are read from the stresses, in the ground state's own method and magnetic order. The moduli are Hill's means for a dense polycrystal at 0 K. They say how a perfect crystal gives at first, and nothing of when it yields or breaks. Our DFT code, VASP or ABINIT gives the forces and stresses, and our own scripts fit the constants to them. Outside our DFT code they also relax the atoms, and they correct VASP's stress for its cutoff."}, "notes": ["Our DFT code strained the relaxed crystal, in r²SCAN."], "structure": {"cell": {"a": 5.319, "c": 10.513}, "sites": [["Cu", "4a", 0, 0, 0], ["Ga", "4b", 0, 0, 0.5], ["S", "8d", 0.2501, 0.25, 0.125]], "relaxed_in": "r²SCAN", "starting_structure": "a measured one from the Crystallography Open Database"}, "values": {"bulk_modulus_in_GPa": 86, "shear_modulus_in_GPa": 39, "Young's_modulus_in_GPa": 103}, "notes_on_the_results": {"notes": ["Elastic constants in GPa (atoms relaxed under strains of about 1%, x along a and y in the plane of a and b): C₁₁ = 117, C₁₂ = 68.5, C₁₃ = 70.2, C₃₃ = 120, C₄₄ = 54.4, C₆₆ = 54.8.", "A polycrystal, by Hill's mean: bulk modulus 85.8 GPa, shear modulus 39.4 GPa, Young's modulus 103 GPa, Poisson's ratio 0.30."]}, "run_times": {"this_calculation": ["Our DFT code, r²SCAN relaxation in a fixed cell for the elastic constants, 2 runs (8 atoms, 147 k-points): 13 s (5 steps) and 15 s (6 steps) on 16 vCPUs (AMD EPYC).", "Our DFT code, r²SCAN relaxation in a fixed cell for the elastic constants, 2 runs (8 atoms, 147 k-points, 5 steps): 42 s each on 4 vCPUs (AMD EPYC).", "Together these used 13 vCPU-minutes."]}}